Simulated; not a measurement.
{"formula": "Ca2AsI", "space_group": "R-3m", "property": "Seebeck coefficient against doping and temperature", "of": {"carriers": "electrons"}, "method": {"name": "Boltzmann equation at a constant relaxation time, on HSE06's bands with spin–orbit coupling, as our own script fitted them to its levels and r²SCAN's", "program": "The DFT code and BoltzTraP2 26.3.1", "known_error": "In our only tests with gaps over 1 eV in r²SCAN, on three oxides and TiCoSb, whose gaps reach 2.2 eV, it fell short of all 14 measured coefficients, typically by a third."}, "notes": ["BoltzTraP2 interpolated the bands from 194 k-points that symmetry leaves distinct, and misses further points near the edges by about 1 meV.", "Each mass is that of one parabolic band with as many electrons and the same conductivity or Seebeck coefficient.", "The values without an axis are for grains of all orientations side by side.", "While one sign of carrier conducts, the coefficient depends on how the relaxation time changes with energy, and not on its length. The second set of values has scattering in proportion to the density of states, which in doped crystals missed measurements by more, nearly always falling short, and sometimes had the wrong sign.", "The highest power factor is sought among the dopings of 10¹⁷ to 10²¹ per cm³ that give the coefficient the carriers' own sign, and leave the Fermi level within 0.5 eV of the gap.", "Doping only moves the Fermi level in the static crystal's bands, which is crude at 10²¹ per cm³. Phonon drag and polarons are left out, and whether the crystal can be so doped or so heated isn't calculated.", "The remaining notes are on the crystal's structure and ground state.", "The gap in r²SCAN+rVV10 is typically 20 to 30% too narrow, by our tests."], "structure": {"cell": {"a": 4.361, "c": 22.166}, "sites": [["Ca", "6c", 0, 0, 0.2683], ["As", "3a", 0, 0, 0], ["I", "3b", 0, 0, 0.5]], "relaxed_in": "r²SCAN+rVV10", "starting_structure": "a measured one from the Crystallography Open Database"}, "values": {"net_doping_per_cm3": [1e+18, 1e+19, 1e+20, 1e+21], "seebeck_coefficient_microvolt_per_K": {"300 K": [-497, -301, -126, -33], "600 K": [-587, -390, -201, -64], "900 K": [-641, -444, -250, -93]}, "seebeck_coefficient_with_scattering_by_density_of_states_microvolt_per_K": {"300 K": [-446, -253, -90, -16], "600 K": [-537, -340, -155, -35], "900 K": [-589, -391, -200, -54]}, "seebeck_coefficient_by_axis_microvolt_per_K": {"a": {"300 K": [-497, -301, -126, -33], "600 K": [-587, -390, -201, -65], "900 K": [-642, -444, -251, -94]}, "c": {"300 K": [-497, -301, -126, -32], "600 K": [-587, -390, -200, -63], "900 K": [-640, -442, -249, -90]}}, "conductivity_over_relaxation_time_1e18_per_ohm_m_s": {"300 K": [0.067, 0.67, 6.5, 55], "600 K": [0.064, 0.64, 6.3, 54], "900 K": [0.061, 0.61, 6.0, 53]}, "conductivity_over_relaxation_time_by_axis_1e18_per_ohm_m_s": {"a": {"300 K": [0.069, 0.68, 6.7, 56], "600 K": [0.065, 0.65, 6.4, 56], "900 K": [0.063, 0.62, 6.2, 55]}, "c": {"300 K": [0.064, 0.63, 6.2, 52], "600 K": [0.061, 0.6, 5.9, 51], "900 K": [0.058, 0.58, 5.7, 50]}}, "fermi_level_above_the_conduction_band_bottom_eV": {"300 K": [-0.08, -0.02, 0.07, 0.32], "600 K": [-0.22, -0.1, 0.04, 0.31], "900 K": [-0.39, -0.21, -0.01, 0.3]}, "conductivity_mass_in_electron_masses": {"300 K": [0.42, 0.42, 0.43, 0.51], "600 K": [0.44, 0.44, 0.45, 0.52], "900 K": [0.46, 0.46, 0.47, 0.53]}, "seebeck_mass_in_electron_masses": {"300 K": [1.0, 1.0, 1.0, 1.1], "600 K": [1.0, 1.0, 1.0, 1.1], "900 K": [1.0, 1.0, 1.1, 1.1]}, "highest_power_factor_over_relaxation_time_1e10_W_per_m_K2_s": {"300 K": 10, "600 K": 28, "900 K": 49}, "doping_at_that_power_factor_per_cm3": {"300 K": 8e+19, "600 K": 2e+20, "900 K": 5e+20}, "seebeck_coefficient_at_that_power_factor_microvolt_per_K": {"300 K": -138, "600 K": -137, "900 K": -137}, "gap_of_these_bands_eV": 2.08}, "ground_state": {"method": "r²SCAN+rVV10", "program": "dft", "energy_above_hull_meV_per_atom": 0, "magnetic_order": "none"}, "notes_on_the_results": {"notes": ["The bands are r²SCAN's, corrected by a fit to HSE06's own levels at 56 k-points. Near the edges the fit misses a point that is left out of it by about 3 meV, on average.", "The bands have a gap of 2.08 eV, against a gap of 1.73 eV in r²SCAN with spin–orbit coupling.", "Within 0.3 eV of their bottom, the conduction bands have minima at the zone-boundary point k = (0, 0.5, 1) (3 valleys). Here k is in the reciprocal axes of the conventional cell. Valleys with a barrier of under 15 meV between them count as one."]}, "run_times": {"this_property": ["r²SCAN single point, 2 runs (4 atoms): 5 s (81 k-points) and 7 s (392 k-points) on 4 vCPUs (Intel Xeon).", "r²SCAN single point with band energies, 2 runs (4 atoms, 81 k-points): 3 s (bands at 8 k-points) and 7 s (bands at 68 k-points) on 4 vCPUs.", "r²SCAN+SOC single point with band energies, 4 runs (4 atoms, 81 k-points): from 7 s (bands at 3 k-points) to 17 s (bands at 48 k-points) on 4 vCPUs (AMD EPYC), summing to 40 s.", "r²SCAN+SOC single point with band energies, 2 runs (4 atoms, 81 k-points): 10 s (bands at 70 k-points) and 16 s (bands at 130 k-points) on 16 vCPUs (AMD EPYC).", "Gaussian-process model of a hybrid's correction to the bands, 3 runs: 1 s each on 4 vCPUs, summing to 3 s.", "HSE06+SOC single point with band energies, 2 runs (4 atoms, 49 k-points, light settings): 43 s (bands at 20 k-points) and 46 s (bands at 28 k-points) on 16 vCPUs (AMD EPYC).", "BoltzTraP2, band interpolation and Boltzmann transport (4 atoms, 4 bands, 194 irreducible k-points): 6 s on 4 vCPUs (AMD EPYC).", "BoltzTraP2, band interpolation and search for valleys (4 atoms, 4 bands, 194 irreducible k-points): 3 s on 4 vCPUs (AMD EPYC).", "Together these used 36 vCPU-minutes."]}}